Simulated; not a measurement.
{"fragment": "F", "formula": "F", "face": "Mo₅Si₃(110)", "about": "Part of a network of reactions for the thermal atomic layer deposition of Mo5Si3 on itself. The slab was cut from the crystal at rev-vdW-DF2's lattice (a = 9.661, c = 4.905 Å), and is 6.8 Å thick, with its lowest 39% of atoms held and Si outermost. In rev-vdW-DF2 it had the lowest surface energy of 18 endings of 3 low-index faces that aren't polar, each in its smallest cell, at chemical potentials midway between those of the film's equilibria with its two neighbouring solids. In rev-vdW-DF2's tests of this slab with Cl, CO and an adatom, a finer k-mesh than the energies' moved an energy of adsorption by up to 0.01 eV (0.7%), a wider cell (where the site was the same) by 0.010 eV (0.5%), and more held layers by 0.11 eV (5.8%), where the percentages are of those energies' mean size.", "method": "Plane-wave PAW DFT. rev-vdW-DF2 made the structures and vibrations, from starts that learned potentials proposed, and r²SCAN+rVV10, optB88-vdW and RPBE are single points on those structures. optB88-vdW is close kin to rev-vdW-DF2, so their agreement shows little, and RPBE has no dispersion, so it binds large fragments too weakly. A star marks what is adsorbed. Each fragment is alone in its cell on a clean face, where a film that grows is crowded and rough. Energies are electronic, with no zero-point energy unless they say so. The slab is Mo30Si24, with its lowest 21 atoms held, in a cell of 1.01 nm² by 22.5 Å, with a dipole correction. Its k-mesh is 2×2 shifted for structures and 3×3 for energies, which are extrapolated from a Gaussian smearing of 0.2 eV. Each energy had a search for lower electronic states. rev-vdW-DF2's also tested for a magnet, and the other methods have spin only where it found one. Free molecules and solids were relaxed in rev-vdW-DF2 too, in cells and meshes of their own, and each method has one cutoff for them and the slab. Atoms count as bonded within 1.22 times the sum of their covalent radii plus 0.1 Å, and hollows of different stacking aren't told apart. Wavenumbers are with the slab held still, so by the reduced mass the stretch of a bond to one of its atoms is too low, by up to about half where that atom is much the lighter.", "search": "The learned potential PET-MAD relaxed 32 starts, which were made by docking it at random sites. Another learned potential relaxed 48 more starts. DFT relaxed 3 of the proposed structures.", "known_errors": ["Against 9 binding energies of H, O and small molecules on Ru, Rh and Ir, derived from measurements, the mean absolute error was 0.33 eV (29% of the mean size) in rev-vdW-DF2, 0.49 (43%) in r²SCAN+rVV10, 0.33 (29%) in optB88-vdW and 0.29 (25%) in RPBE. In rev-vdW-DF2, all of them were too strong. RPBE's error is mostly that of NH₃ and two alkanes, which it binds too weakly or not at all. In rev-vdW-DF2, 7 differences between them of over 0.2 eV (0.61 on average) were 25% off, and 100% had the right sign. So rev-vdW-DF2 missed our pass mark (0.2 eV and 25%, with differences under 50% off and 85% right in sign). Trends between faces are barely tested. No measured case had a halogen, a precursor or a large ligand, or was on Mo or a compound.", "A random 75 early fragments were searched again, about three times as hard and from another seed. In rev-vdW-DF2 that found a state over 0.1 eV lower (3% of a mean formation energy) in 6 of them, by at most 0.8 eV. The larger ones among them had had about 50 to 65 starts on PET-MAD, where later ones have 112."], "adsorption_energy_eV": {"reaction": "F(g) → F*", "unpaired_electrons_in_the_gas": 1, "rev-vdW-DF2": -5.05, "r²SCAN+rVV10": -4.92, "optB88-vdW": -5.02, "RPBE": -4.62, "range": "0.43 eV, 9% of their mean size (0.13 eV without RPBE)", "signs": "agree"}, "formation_energy_eV": {"reaction": "HF(g) → F* + 0.5 H2(g)", "rev-vdW-DF2": -1.15, "r²SCAN+rVV10": -1.25, "optB88-vdW": -1.23, "RPBE": -0.94, "range": "0.31 eV, 27% of their mean size (0.10 eV without RPBE)", "signs": "agree"}, "desorption": {"about": "Whole, by detailed balance with an ideal gas, assuming that every collision sticks with no barrier, on 15 sites a nm². It may react sooner. The adsorbate's atoms vibrate harmonically on a rigid slab, with imaginary modes and those under 50 cm⁻¹ raised to that, which understates the entropy of what is loosely bound.", "°C": [200, 300, 400], "rev-vdW-DF2_zero_point_change_on_adsorbing_eV": 0.05, "free_energy_of_adsorption_at_10_Pa_eV": {"rev-vdW-DF2": [-4.03, -3.82, -3.61], "r²SCAN+rVV10": [-3.9, -3.7, -3.49], "optB88-vdW": [-4.01, -3.8, -3.59], "RPBE": [-3.6, -3.39, -3.19]}, "log10_rate_constant_per_s": {"rev-vdW-DF2": [-38.6, -29.4, -22.9], "r²SCAN+rVV10": [-37.3, -28.3, -21.9], "optB88-vdW": [-38.4, -29.2, -22.7], "RPBE": [-34.1, -25.6, -19.7], "range": [4.5, 3.8, 3.2], "range_without_RPBE": [1.3, 1.1, 1.0]}}, "in_rev-vdW-DF2": {"bonded": "F to 1 Si", "bonds_to_the_slab_Å": {"F1–Si(s)": [1.64]}, "bader_charge_e": -0.87, "work_function_eV": {"clean": 4.92, "with_it": 5.19}, "largest_move_of_a_slab_atom_Å": 0.08, "wavenumbers_cm-1": "101 164 599", "poses_and_their_eV_above_it_on_the_structures_mesh": [["F to 1 Si", 0.0], ["F to 2 Mo", 0.15], ["F to 2 Mo and 1 Si", 0.5]], "structure_Å": "F1 0.00 0.00 1.69; Si(s) 0.00 0.00 0.06"}, "run_times": ["a search for a fragment's poses with the learned potential PET-MAD (55 atoms): 58 s on 16 vCPUs (AMD EPYC).", "relaxations with a learned potential, and not DFT (55 atoms): 5 s on one shared H100.", "rev-vdW-DF2 relaxation of a slab, 4 runs (54 to 55 atoms): 20 to 99 s each on 16 vCPUs (AMD EPYC, Intel Xeon).", "rev-vdW-DF2 single point on a slab, with a search for lower electronic states, 3 runs (54 to 55 atoms): 14 to 130 s each on 16 vCPUs (AMD EPYC, Intel Xeon).", "r²SCAN+rVV10 single point on a slab, with a search for lower electronic states, 2 runs (54 to 55 atoms): 105 to 156 s each on 16 vCPUs (Intel Xeon).", "optB88-vdW single point on a slab, with a search for lower electronic states, 2 runs (54 to 55 atoms): 19 to 71 s each on 16 vCPUs (AMD EPYC, Intel Xeon).", "RPBE single point on a slab, with a search for lower electronic states, 2 runs (54 to 55 atoms): 16 to 28 s each on 16 vCPUs (AMD EPYC, Intel Xeon).", "rev-vdW-DF2 force constants of an adsorbate by finite differences in the DFT code (55 atoms): 149 s on 16 vCPUs (Intel Xeon)."]}